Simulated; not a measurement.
{"series": "Loss of tBu from Hf(tBu)Z3 as a radical, in the gas", "what_changes": "the ligand Z, which stays", "about": "These values are gathered from the members' own records, and the series may have further members that aren't given here. A pair of members is compared in the methods that have both. The methods disagree on it if two put it in opposite orders, each by more than any stated margin, and it's otherwise too close to tell if one is within that margin. Signs are counted likewise. A percentage is null where the mean size is within the margin. Agreement between methods doesn't show that they're right.", "quantities": [{"quantity": "the reaction's enthalpy at 298 K, in kJ/mol", "methods_and_checks": ["Single points, in Gaussian bases, on PBE0-D3(BJ) structures, with shared vibrational and spin–orbit terms. CCSD(T) is in a triple-zeta basis, with MP2's correction to quadruple zeta. A member may never have been made. The check that follows covers only the members that are marked as within it. On 30 measured transition metals' bond enthalpies (nearly all to F, Cl or methyl, and none of them to Zr or Hf), ωB97M-V is off by a mean of 18 kJ/mol (4.8%), and passes the marks that were set beforehand."], "members": [{"member": "Hf(tBu)4 (Z = tBu, tert-butyl)", "note": "Without the double hybrid the functionals' values of the reaction energy still span 46 kJ/mol, and no CCSD(T) decides between them.", "ωB97M-V": 303.8, "PBE0-D3(BJ)": 277.2, "r²SCAN-D4": 257.8, "ωB97M(2)": 303.6}, {"member": "Hf(tBu)Cl3 (Z = Cl)", "ωB97M-V": 278.8, "PBE0-D3(BJ)": 265.3, "r²SCAN-D4": 254.4, "ωB97M(2)": 287.8, "CCSD(T)": 284.0}, {"member": "Hf(tBu)(NMe2)3 (Z = NMe2, dimethylamido)", "ωB97M-V": 288.3, "PBE0-D3(BJ)": 263.7, "r²SCAN-D4": 248.2, "ωB97M(2)": 291.3, "CCSD(T)": 286.8}, {"member": "Hf(tBu)(OMe)3 (Z = OMe, methoxo)", "ωB97M-V": 274.9, "PBE0-D3(BJ)": 254.4, "r²SCAN-D4": 242.4, "ωB97M(2)": 278.1, "CCSD(T)": 276.3}], "agreement": {"margin": 4.0, "all methods": {"on_each_member's_sign": {"agree": 4, "disagree": 0}, "on_each_pair's_order": {"agree": 3, "disagree": 1, "too_close_to_tell": 2}}, "PBE0-D3(BJ) against ωB97M-V": {"on_each_member's_sign": {"agree": 4, "disagree": 0}, "on_each_pair's_order": {"agree": 4, "disagree": 0, "too_close_to_tell": 2}, "mean_difference": -21.3, "mean_absolute_difference_as_percent_of_the_mean_size": 7.4, "mean_absolute_difference_in_changes_between_members_as_percent_of_their_mean_size": 45.1}, "r²SCAN-D4 against ωB97M-V": {"on_each_member's_sign": {"agree": 4, "disagree": 0}, "on_each_pair's_order": {"agree": 3, "disagree": 1, "too_close_to_tell": 2}, "mean_difference": -35.8, "mean_absolute_difference_as_percent_of_the_mean_size": 12.5, "mean_absolute_difference_in_changes_between_members_as_percent_of_their_mean_size": 75.3}, "ωB97M(2) against ωB97M-V": {"on_each_member's_sign": {"agree": 4, "disagree": 0}, "on_each_pair's_order": {"agree": 4, "disagree": 0, "too_close_to_tell": 2}, "mean_difference": 3.75, "mean_absolute_difference_as_percent_of_the_mean_size": 1.3, "mean_absolute_difference_in_changes_between_members_as_percent_of_their_mean_size": 28.9}, "CCSD(T) against ωB97M-V": {"on_each_member's_sign": {"agree": 3, "disagree": 0}, "on_each_pair's_order": {"agree": 1, "disagree": 0, "too_close_to_tell": 2}, "mean_difference": 1.7, "mean_absolute_difference_as_percent_of_the_mean_size": 1.0, "mean_absolute_difference_in_changes_between_members_as_percent_of_their_mean_size": 50.0}}}, {"quantity": "the length of the bond that breaks, in Å", "methods_and_checks": ["Relaxed in PBE0-D3(BJ), in the DFT code. On 33 measured gas-phase bond lengths, PBE0-D3(BJ) is off by a mean of 0.009 Å (0.5%), and passes the marks that were set beforehand."], "members": [{"member": "Hf(tBu)4 (Z = tBu, tert-butyl)", "PBE0-D3(BJ)": 2.238}, {"member": "Hf(tBu)Cl3 (Z = Cl)", "PBE0-D3(BJ)": 2.174}, {"member": "Hf(tBu)(NMe2)3 (Z = NMe2, dimethylamido)", "PBE0-D3(BJ)": 2.266}, {"member": "Hf(tBu)(OMe)3 (Z = OMe, methoxo)", "PBE0-D3(BJ)": 2.235}]}]}